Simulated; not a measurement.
{"material": "amorphous SiO₂/largely crystalline HfO₂ with an oxide layer of 75% Ba and 25% Sc", "family": "dipole layers between amorphous silica and largely crystalline hafnia", "design": {"dopant": "Ba", "codopant": "Sc", "share": 25}, "added_cations_1e14_per_cm2": {"Ba": 5.44, "Sc": 1.81}, "method": "Learned potentials made this structure. NEP89 quenched the two films, and PET-MAD relaxed them, and then, with every mass set to 25 u, melted the middle of the stack at 5000 K, held it at 3200 K for 4.5 ps, cooled it to 1400 K in 9 ps and then to 100 K, and relaxed it. r²SCAN at 500 eV (PAW, Γ point, dipole correction) then relaxed it for up to 12 steps, towards 0.12 eV/Å. Atoms tagged 0 stayed where the potentials put them, and those tagged 2 moved as one body. The undoped stacks' and crystalline oxides' values were calculated beforehand in the DFT code, with the same PAW files. A threshold shift is the vacuum step of a blank, which is the same stack with a layer of HfO₂, less this stack's.", "check_against_measurements": "This method missed its check: for six elements, differences between mean shifts were 0.32 V off, where 0.25 was allowed and predicting no change gives 0.44. That supports a large change's direction, and not its size. The other quantities are unchecked. No measured shift was compared for Ba. Measured with Sc alone, in other stacks: −0.05 V for a whole film of its oxide, with fixed charge taken out (Adachi et al., ECS Transactions 11(4), 157, 2007).", "limits": "There is no silicon channel, gate metal or fixed charge, and the layer was put at the interface by hand. The potentials have no explicit long-range electrostatics. PET-MAD's energies favour large dipoles more than r²SCAN's do, so it probably exaggerates differences between layers. The slab's free faces can set its gap. The melt's height is fixed by an assumed volume for each oxide, which the added thickness mostly repeats.", "note": "This is one small glass. Its step scatters from glass to glass by 0.6 to 1.2 V, depending on the layer, so only the mean of many is a prediction. A state's shares are as the DFT code divides it among the atoms, and another division would give other shares.", "zero_of_the_shifts": "The blank only adds HfO₂ to HfO₂, which should shift nothing, yet its vacuum step lies 0.26 ± 0.05 V from that of the stack with no layer, for an unknown cause. So the zero of these shifts is unsure by about that much, and those from the blank were mostly more negative than the measured ones.", "threshold_shift_of_all_cells_V": {"mean": -1.13, "standard_error": 0.088, "cells": 126, "mean_from_the_stack_with_no_layer": -0.873}, "r2SCAN": {"vacuum_step_hafnia_less_silica_eV": 0.094, "slab_gap_eV": 3.488, "highest_filled_state_shares": {"Si": 0.0, "O": 0.95, "Hf": 0.05, "Ba": 0.0, "Sc": 0.0}, "lowest_empty_state_shares": {"Si": 0.21, "O": 0.67, "Hf": 0.0, "Ba": 0.11, "Sc": 0.0}, "threshold_shift_V": -1.49, "largest_force_left_eV_per_angstrom": 0.535, "dopants": {"Ba": {"effective_coordination_number": 5.48, "oxygen_bond_angstrom": 2.686, "share_of_its_oxygens_on_Si": 0.65, "share_of_its_oxygens_on_Hf": 0.54}, "Sc": {"effective_coordination_number": 3.88, "oxygen_bond_angstrom": 2.033, "share_of_its_oxygens_on_Si": 0.0, "share_of_its_oxygens_on_Hf": 1.0}}, "Si_O_Si_bridges": 42, "oxygens_on_one_Si": 12, "O_O_bonds": 0}, "structure_from_the_learned_potentials": {"cell_angstrom": [10.5, 10.5, 29.0], "elements": "Si O O Si O O O O O O O O O O Si O O O O Si O Si O Si O O O Si O O Si O Si Si O O O O O Si O O Si Si Si Si Si O O O O O O Si Si O O O Si Si Si Si O O O O O O Si Si O O O O Hf O O Hf Hf O O Hf O O O O O Hf Hf O O Hf Hf O O Hf O O O O O Hf O O O Hf Hf Hf O O Hf O O O Hf O O O O O O O O Hf O Hf Hf Hf Hf O O O O O O O O Hf Hf Hf Hf O O O O Ba O Sc Sc Ba O Ba Ba O O O O O O Ba Ba", "tags": "10011111001101001000000010101101100110010001010000011001001111001111100122122122222111111222112121112121222112121222112211221121211122121222111111111111111111111", "positions_angstrom": [[5.381, 5.103, 9.663], [6.033, 1.217, 6.079], [3.886, 8.082, 8.395], [4.778, 2.503, 16.22], [0.939, 1.25, 11.948], [0.898, 6.332, 11.682], [10.233, 0.194, 9.706], [5.354, 6.393, 10.562], [4.447, 2.524, 7.805], [1.002, 2.716, 5.042], [6.066, 2.305, 15.267], [7.883, 2.144, 11.2], [8.086, 0.843, 7.764], [1.498, 7.874, 9.542], [3.244, 1.565, 8.335], [6.092, 9.52, 7.611], [3.17, 3.154, 12.3], [9.304, 9.105, 7.813], [6.905, 5.936, 5.807], [1.547, 9.244, 5.646], [5.449, 5.414, 8.058], [9.769, 4.477, 8.274], [0.288, 3.91, 7.174], [2.596, 6.413, 5.769], [6.49, 0.046, 12.171], [10.462, 9.365, 5.366], [7.774, 10.164, 9.959], [6.982, 0.121, 6.781], [7.146, 7.667, 15.607], [6.729, 4.231, 10.128], [2.14, 1.703, 5.657], [9.019, 4.58, 11.367], [6.786, 6.216, 14.962], [4.805, 9.402, 8.582], [7.857, 9.764, 5.713], [8.943, 3.304, 9.042], [5.174, 5.829, 15.051], [8.753, 5.523, 7.584], [1.642, 5.239, 5.171], [3.627, 2.766, 10.844], [5.622, 3.816, 5.906], [9.032, 7.354, 5.75], [8.516, 5.862, 6.02], [7.802, 0.526, 11.359], [4.952, 2.414, 6.255], [0.076, 0.121, 11.349], [9.152, 8.893, 6.178], [4.192, 6.049, 5.749], [2.104, 0.169, 5.105], [2.278, 7.878, 5.064], [9.487, 4.816, 5.159], [2.674, 1.995, 9.77], [0.722, 9.095, 11.698], [5.515, 5.344, 6.422], [2.284, 7.912, 8.146], [5.084, 9.591, 10.199], [2.138, 6.531, 7.324], [2.01, 1.713, 7.293], [8.921, 10.355, 8.787], [0.592, 7.755, 10.84], [10.121, 5.642, 10.858], [8.125, 3.536, 10.411], [3.814, 0.082, 8.173], [1.738, 9.137, 7.249], [0.182, 5.145, 9.439], [9.111, 10.483, 12.105], [4.191, 4.077, 10.069], [4.865, 1.65, 11.032], [4.936, 0.091, 11.524], [0.465, 4.179, 5.584], [3.65, 2.209, 5.307], [3.946, 10.096, 12.653], [7.375, 10.124, 23.892], [2.127, 3.113, 23.909], [1.796, 8.296, 19.855], [2.127, 10.118, 23.897], [4.57, 6.61, 23.958], [4.811, 7.818, 18.85], [5.999, 3.113, 22.418], [9.814, 3.117, 23.955], [7.374, 3.12, 23.885], [0.754, 10.118, 22.425], [9.816, 6.62, 23.949], [3.479, 9.352, 19.395], [8.923, 0.122, 19.94], [6.753, 8.06, 18.313], [1.407, 8.431, 17.884], [2.891, 10.124, 17.414], [9.094, 5.056, 19.751], [2.127, 6.62, 23.908], [4.57, 3.108, 23.953], [0.756, 3.119, 22.434], [7.361, 1.444, 19.729], [6.04, 2.938, 20.301], [10.14, 4.868, 22.14], [10.183, 9.676, 16.553], [2.163, 8.366, 21.946], [8.971, 0.108, 15.452], [8.999, 2.759, 19.512], [0.873, 10.064, 20.362], [7.411, 8.367, 21.94], [8.313, 6.936, 17.223], [10.138, 8.369, 22.134], [3.154, 6.763, 19.687], [2.166, 4.87, 21.952], [8.669, 8.368, 23.522], [3.419, 1.36, 23.531], [0.126, 1.317, 19.499], [5.727, 6.483, 20.276], [7.413, 4.876, 21.936], [3.735, 5.184, 16.366], [4.57, 10.11, 23.956], [8.614, 6.91, 19.996], [9.816, 10.118, 23.948], [8.666, 1.368, 23.519], [7.41, 1.369, 21.934], [2.331, 6.363, 15.558], [4.972, 3.558, 17.452], [10.138, 1.371, 22.135], [4.883, 1.361, 22.134], [6.322, 10.093, 20.279], [9.862, 5.566, 17.953], [4.888, 4.864, 22.143], [3.419, 8.36, 23.531], [1.676, 9.948, 15.744], [5.558, 4.707, 19.254], [8.666, 4.868, 23.523], [7.961, 8.803, 19.8], [6.001, 10.114, 22.423], [0.955, 3.213, 20.263], [6.942, 1.26, 17.878], [4.276, 8.775, 17.026], [2.163, 1.373, 21.946], [4.887, 8.362, 22.14], [9.954, 7.533, 16.058], [7.376, 6.619, 23.902], [2.342, 1.194, 18.81], [0.757, 6.619, 22.431], [6.005, 6.614, 22.428], [3.422, 4.861, 23.536], [2.115, 4.945, 19.74], [7.449, 4.872, 18.673], [2.122, 4.991, 17.756], [4.818, 6.055, 17.831], [7.104, 6.009, 13.403], [8.424, 2.804, 16.59], [4.059, 1.066, 16.529], [0.953, 6.597, 16.986], [3.433, 1.834, 20.202], [2.661, 8.201, 13.93], [9.535, 7.206, 10.561], [7.032, 7.709, 11.624], [2.098, 1.629, 14.055], [3.668, 3.399, 15.332], [3.704, 3.768, 19.891], [7.714, 5.312, 15.965], [10.467, 0.923, 17.622], [0.727, 6.447, 20.304], [9.043, 8.802, 18.018], [6.453, 10.107, 15.96], [5.556, 3.861, 13.189]]}, "structure_after_r2SCAN": {"cell_angstrom": [10.5, 10.5, 29.0], "elements": "Si O O Si O O O O O O O O O O Si O O O O Si O Si O Si O O O Si O O Si O Si Si O O O O O Si O O Si Si Si Si Si O O O O O O Si Si O O O Si Si Si Si O O O O O O Si Si O O O O Hf O O Hf Hf O O Hf O O O O O Hf Hf O O Hf Hf O O Hf O O O O O Hf O O O Hf Hf Hf O O Hf O O O Hf O O O O O O O O Hf O Hf Hf Hf Hf O O O O O O O O Hf Hf Hf Hf O O O O Ba O Sc Sc Ba O Ba Ba O O O O O O Ba Ba", "tags": "10011111001101001000000010101101100110010001010000011001001111001111100122122122222111111222112121112121222112121222112211221121211122121222111111111111111111111", "positions_angstrom": [[5.401, 5.108, 9.662], [6.033, 1.217, 6.079], [3.886, 8.082, 8.395], [3.722, 4.024, 15.994], [1.007, 1.133, 12.123], [0.926, 6.297, 11.666], [10.263, 0.262, 9.718], [5.265, 6.428, 10.525], [4.447, 2.524, 7.805], [1.002, 2.716, 5.042], [5.031, 3.86, 15.077], [7.865, 2.192, 11.171], [8.086, 0.843, 7.764], [1.516, 7.877, 9.552], [3.244, 1.565, 8.335], [6.092, 9.52, 7.611], [2.878, 3.237, 12.21], [9.304, 9.105, 7.813], [6.905, 5.936, 5.807], [1.547, 9.244, 5.646], [5.449, 5.414, 8.058], [9.769, 4.477, 8.274], [0.288, 3.91, 7.174], [2.596, 6.413, 5.769], [6.513, 0.079, 12.144], [10.462, 9.365, 5.366], [7.834, 10.206, 9.97], [6.982, 0.121, 6.781], [6.17, 9.098, 15.345], [6.844, 4.402, 10.065], [2.14, 1.703, 5.657], [9.101, 4.575, 11.414], [5.766, 7.581, 14.898], [4.805, 9.402, 8.582], [7.857, 9.764, 5.713], [8.975, 3.312, 9.069], [4.127, 7.332, 14.908], [8.753, 5.523, 7.584], [1.642, 5.239, 5.171], [3.58, 2.743, 10.895], [5.622, 3.816, 5.906], [9.032, 7.354, 5.75], [8.516, 5.862, 6.02], [7.812, 0.592, 11.37], [4.952, 2.414, 6.255], [0.099, 0.138, 11.369], [9.152, 8.893, 6.178], [4.192, 6.049, 5.749], [2.104, 0.169, 5.105], [2.278, 7.878, 5.064], [9.487, 4.816, 5.159], [2.655, 2.032, 9.746], [0.677, 9.1, 11.692], [5.515, 5.344, 6.422], [2.284, 7.912, 8.146], [5.183, 9.611, 10.146], [2.138, 6.531, 7.324], [2.01, 1.713, 7.293], [8.957, 10.387, 8.789], [0.638, 7.752, 10.87], [10.149, 5.656, 10.824], [8.143, 3.582, 10.432], [3.814, 0.082, 8.173], [1.738, 9.137, 7.249], [0.194, 5.163, 9.408], [9.13, 10.579, 12.118], [4.291, 4.037, 10.172], [4.744, 1.593, 11.105], [4.962, 0.044, 11.519], [0.465, 4.179, 5.584], [3.65, 2.209, 5.307], [4.034, 9.799, 12.526], [6.335, 11.715, 23.718], [1.087, 4.704, 23.736], [0.756, 9.889, 19.684], [1.088, 11.708, 23.724], [3.531, 8.201, 23.785], [3.757, 9.379, 18.643], [4.96, 4.704, 22.244], [8.775, 4.708, 23.782], [6.335, 4.711, 23.712], [-0.285, 11.709, 22.252], [8.776, 8.211, 23.776], [2.456, 10.908, 19.22], [7.887, 1.678, 19.805], [5.697, 9.65, 18.088], [0.363, 10.045, 17.711], [1.842, 11.753, 17.312], [8.071, 6.602, 19.606], [1.087, 8.211, 23.734], [3.531, 4.698, 23.78], [-0.283, 4.71, 22.261], [6.32, 2.985, 19.549], [4.854, 4.391, 20.099], [9.1, 6.458, 21.966], [9.168, 11.253, 16.355], [1.124, 9.956, 21.772], [7.995, 1.736, 15.24], [7.947, 4.272, 19.321], [-0.15, 11.657, 20.186], [6.372, 9.958, 21.767], [7.302, 8.543, 17.048], [9.098, 9.96, 21.96], [2.088, 8.34, 19.458], [1.126, 6.461, 21.779], [7.63, 9.959, 23.349], [2.379, 2.951, 23.357], [-0.919, 2.913, 19.374], [4.667, 8.078, 20.087], [6.373, 6.466, 21.763], [2.668, 6.681, 16.221], [3.53, 11.701, 23.782], [7.544, 8.474, 19.77], [8.776, 11.709, 23.775], [7.626, 2.959, 23.346], [6.37, 2.959, 21.76], [1.288, 7.863, 15.367], [3.848, 5.056, 17.262], [9.099, 2.962, 21.962], [3.844, 2.952, 21.961], [5.264, 11.655, 20.095], [8.813, 7.152, 17.785], [3.849, 6.455, 21.969], [2.379, 9.951, 23.358], [0.644, 11.646, 15.635], [4.488, 6.283, 19.093], [7.627, 6.458, 23.349], [6.909, 10.372, 19.615], [4.961, 11.704, 22.25], [-0.187, 4.885, 20.073], [5.882, 2.823, 17.702], [3.182, 10.348, 16.816], [1.123, 2.963, 21.772], [3.847, 9.952, 21.967], [8.932, 9.12, 15.888], [6.337, 8.21, 23.728], [1.439, 2.82, 18.667], [-0.282, 8.209, 22.257], [4.966, 8.205, 22.255], [2.382, 6.452, 23.362], [1.031, 6.542, 19.566], [6.389, 6.289, 18.679], [1.049, 6.545, 17.574], [3.778, 7.584, 17.646], [6.27, 6.995, 13.489], [7.417, 4.341, 16.437], [3.012, 2.577, 16.243], [-0.076, 8.178, 16.802], [2.613, 3.469, 20.02], [2.162, 9.897, 14.137], [9.572, 7.206, 10.556], [7.036, 7.858, 11.409], [0.96, 3.052, 13.912], [2.574, 4.914, 15.112], [2.633, 5.398, 19.742], [6.568, 6.816, 16.09], [9.457, 2.446, 17.519], [-0.321, 8.056, 20.135], [7.98, 10.424, 17.818], [5.485, 11.588, 15.818], [4.258, 5.412, 13.002]]}, "run_times": ["melt and quench of 2 cells with the learned potential PET-MAD, 64 runs (161 atoms): 2,143 to 4,355 s each on 4 vCPUs (AMD EPYC, Intel Xeon).", "r²SCAN relaxation, 127 runs (161 atoms): 105 to 1,159 s each on 16 vCPUs (AMD EPYC, Intel Xeon).", "HSE06 single point, 4 runs (161 atoms): 403 to 1,160 s each on 16 vCPUs (AMD EPYC, Intel Xeon)."]}